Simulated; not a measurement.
{"formula": "NiMn2Se4", "space_group": "Fd-3m", "property": "Bader charges", "method": {"name": "r²SCAN, with Bader's analysis of the density", "program": "our DFT code", "known_error": "In our tests on over 100 crystals, our DFT code's and VASP's mean charges of an element differed by 0.01 e in the median, and by about 0.3 e at most, in perchlorates, where our DFT code's match a calculation with all the electrons."}, "notes": ["A Bader charge is not an oxidation state: in a salt it's usually smaller, and in an alloy it also counts how the atoms share the space.", "Our own script averages the atoms' charges, and gives any maximum of the density on a bond between two like atoms of a non-metal or metalloid to those atoms.", "Electrons between the atoms, as in an electride, count as an atom's unless the density has a maximum there.", "The remaining notes are on the crystal's structure and ground state.", "Without a U, r²SCAN can turn an insulating sulfide or selenide with moments into a metal, as r²SCAN did GaV₄S₈ in our tests, though most such metals had no gap in HSE06 either.", "r²SCAN can give a metal moments that are too large, or that the real one lacks, and can choose the wrong order."], "caution": "The crystal's structure or ground state is in some doubt; see the notes after the results.", "structure": {"origin_choice": 2, "cell": {"a": 10.392}, "sites": [["Ni", "8a", 0.125, 0.125, 0.125], ["Mn", "16d", 0.5, 0.5, 0.5], ["Se", "32e", 0.2543, 0.2543, 0.2543]], "relaxed_in": "r²SCAN", "starting_structure": "a calculated one from the Alexandria database"}, "values": {"mean_charges_e": {"Ni": 0.52, "Mn": 1.17, "Se": -0.71}, "mean_basin_volumes_Å3": {"Ni": 14.3, "Mn": 10.9, "Se": 26.1}}, "ground_state": {"method": "r²SCAN", "program": "our DFT code", "energy_above_hull_meV_per_atom": 15, "magnetic_order": "ferrimagnetic"}, "notes_on_the_results": {"notes": ["The remaining notes are on the crystal's structure and ground state.", "Learned potentials relaxed some other structures of this formula and put them higher, and DFT didn't calculate them, so one may still be lower."]}, "run_times": {"this_property": ["Our DFT code, r²SCAN single point with Bader charges (14 atoms, 7×7×7 k-mesh, spin-polarised): 87 s on 4 vCPUs (AMD EPYC)."]}}